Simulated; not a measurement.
{"material": "amorphous Zr₀.₇Er₀.₃O₁.₈₅ on 4H-SiC", "family": "amorphous insulators on GaN and silicon carbide", "design": {"channel": "4H-SiC", "host": "Zr", "guest": "Er", "share": 0.3, "nitrogen": 0}, "what": "one cell of amorphous Zr₀.₇Er₀.₃O₁.₈₅", "formula": "Er10Zr24O63", "method": "Quenched from the melt with the learned potential PET-MAD, which also gave the vibrations, and relaxed with its cell in r²SCAN (our DFT code). The gap with vibrations is from one snapshot, so its difference from the gap at rest is noisy. A gap is at Γ. It passes over one filled level for every 20 anions, and up to as many empty ones that are spread over fewer than ten atoms. The optical permittivity is from r²SCAN in VASP.", "check_against_measurements": {"summary": "Barriers for holes were compared with 18 photoemission values from three groups, mostly of simple oxides on GaN. A change of insulator within one group's values was 0.63 eV off, against 1.03 eV for predicting no change, but among the metal oxides alone it was hardly better than predicting no change. Barriers for electrons failed the same check (1.6 eV off, no better than no change), and oxynitrides, the interface's own dipole and the other properties are unchecked.", "properties": {"barrier for holes": {"bar": "missed, with an error in a change of 0.63 eV, where 0.5 was allowed and predicting no change gives 1.03", "least_change_taken_as_resolved": "0.65 eV"}}, "failed": {"barrier for electrons": "an error in a change of 1.63 eV, against a bar of 0.50 and 1.60 for predicting no change"}}, "known_limit": "Against 12 measured cases on GaN and SiC, ten of this method's conduction edges were within about 0.8 eV, as often high as low. MgO's was about 3 eV too low, and that of an oxide of Al and Ti 1.5 eV too high. So a change in the barrier for electrons between insulators was no better than predicting none. Where our DFT code holds a lanthanide's 4f shell in the core, it uses pslibrary's PAW files with an added f projector. That projector was set by agreement with VASP, so a repeat in VASP isn't wholly independent.", "caveats": ["The learned potential treated Er as Y. DFT has Er with its 4f shell in the core, so the edges leave out any 4f levels.", "By our own rule, a cell is partly crystallised if its cations' strongest Bragg peak is over half a perfect crystal's. Glassy ones have 0.15 to 0.4 of it, and some lie between.", "The hybrid's gaps of these glasses can miss those of real films by about 2 eV either way. Silica's is 9.9 eV against a measured 8.9 (Afanas'ev and Stesmans, 2000), and MgO's barriers on GaN are 2.3 eV for holes and 0.1 for electrons, against a measured 1.2 and 2.8 (Supardan and colleagues, 2019)."], "quench_ps": 14.1, "partly_crystallised": false, "density_g_cm3": 6.172, "optical_permittivity_zz": 4.19, "gap_ev": {"r2scan": 4.413, "hse06": 5.482, "dielectric_dependent_pbe0": 6.139, "dielectric_dependent_pbe0_with_vibrations": 5.817}, "cations": {"Er": {"anions_around": 6.5, "median_bond_angstrom": 2.261}, "Zr": {"anions_around": 6.25, "median_bond_angstrom": 2.123}}, "largest_force_left_ev_angstrom": 0.045, "structure_from_learned_potential": {"lattice_angstrom": [[11.004, 0.0, 0.0], [0.0, 11.004, 0.0], [0.0, 0.0, 11.004]], "sites_fractional": [["Er", 0.0717, 0.238, 0.4266], ["O", 0.24, 0.3767, 0.3353], ["O", 0.8114, 0.7109, 0.4457], ["O", 0.7446, 0.5401, 0.6785], ["Zr", 0.9123, 0.0317, 0.2706], ["Zr", 0.4578, 0.8389, 0.1698], ["Zr", 0.3642, 0.3592, 0.1806], ["Zr", 0.5841, 0.1024, 0.235], ["O", 0.4677, 0.4442, 0.0556], ["O", 0.6039, 0.3523, 0.8195], ["O", 0.5862, 0.6962, 0.7688], ["Zr", 0.8694, 0.2109, 0.7266], ["O", 0.6667, 0.3849, 0.191], ["O", 0.5681, 0.6181, 0.525], ["O", 0.7194, 0.1554, 0.6327], ["Zr", 0.6686, 0.3328, 0.9889], ["Zr", 0.9238, 0.6939, 0.0942], ["O", 0.7431, 0.16, 0.8793], ["Er", 0.3388, 0.5845, 0.967], ["O", 0.7702, 0.4384, 0.4073], ["O", 0.7653, 0.1092, 0.1751], ["O", 0.9921, 0.5067, 0.1267], ["O", 0.0118, 0.4379, 0.3745], ["O", 0.006, 0.0963, 0.7261], ["Zr", 0.5887, 0.5636, 0.1595], ["Er", 0.5634, 0.1643, 0.7635], ["O", 0.6553, 0.8826, 0.6132], ["O", 0.4569, 0.2569, 0.3118], ["Zr", 0.1315, 0.531, 0.2667], ["Er", 0.9003, 0.4737, 0.5546], ["Er", 0.5404, 0.4912, 0.6848], ["O", 0.7681, 0.634, 0.1912], ["O", 0.1745, 0.8957, 0.4477], ["O", 0.9351, 0.2843, 0.5641], ["Er", 0.475, 0.8605, 0.7386], ["Er", 0.8667, 0.382, 0.2293], ["O", 0.2415, 0.4928, 0.1226], ["Zr", 0.3466, 0.3157, 0.4712], ["O", 0.4809, 0.4945, 0.3065], ["O", 0.9044, 0.5879, 0.9206], ["Zr", 0.7336, 0.6534, 0.87], ["O", 0.2181, 0.0406, 0.9485], ["O", 0.674, 0.1906, 0.3805], ["O", 0.3705, 0.5106, 0.7872], ["O", 0.2678, 0.1535, 0.4529], ["Zr", 0.7145, 0.7114, 0.5955], ["Zr", 0.1954, 0.8585, 0.9315], ["O", 0.0602, 0.7471, 0.978], ["O", 0.9815, 0.061, 0.4381], ["O", 0.8757, 0.8591, 0.193], ["O", 0.3313, 0.7716, 0.861], ["O", 0.9552, 0.0434, 0.0294], ["Zr", 0.6503, 0.0382, 0.5093], ["O", 0.7838, 0.7891, 0.9777], ["Zr", 0.3987, 0.1107, 0.9937], ["Zr", 0.4153, 0.6703, 0.4312], ["O", 0.2133, 0.3221, 0.6232], ["O", 0.1385, 0.5312, 0.8569], ["O", 0.3406, 0.5182, 0.5398], ["O", 0.0642, 0.5847, 0.6337], ["O", 0.6735, 0.5261, 0.9853], ["O", 0.9213, 0.3771, 0.7826], ["O", 0.5114, 0.014, 0.3879], ["O", 0.849, 0.3399, 0.0284], ["O", 0.1005, 0.8327, 0.7637], ["Zr", 0.0966, 0.1353, 0.0798], ["O", 0.2402, 0.0129, 0.653], ["Er", 0.1971, 0.1692, 0.7701], ["Er", 0.7655, 0.9954, 0.0078], ["O", 0.272, 0.8154, 0.1037], ["Zr", 0.3452, 0.9784, 0.4907], ["O", 0.3938, 0.8025, 0.561], ["Zr", 0.9963, 0.4162, 0.9437], ["O", 0.0504, 0.7034, 0.2362], ["O", 0.9987, 0.2126, 0.2325], ["O", 0.2468, 0.6472, 0.3467], ["Zr", 0.1799, 0.8305, 0.2753], ["O", 0.3633, 0.8429, 0.3292], ["O", 0.5167, 0.3378, 0.5469], ["Zr", 0.6122, 0.3642, 0.3837], ["O", 0.5498, 0.2007, 0.0649], ["O", 0.2791, 0.2185, 0.1048], ["O", 0.8538, 0.7397, 0.7302], ["O", 0.0945, 0.2608, 0.9385], ["O", 0.6298, 0.9171, 0.1671], ["O", 0.5585, 0.7195, 0.292], ["Er", 0.0611, 0.9468, 0.5997], ["O", 0.4833, 0.0444, 0.6175], ["O", 0.3779, 0.2076, 0.8382], ["Zr", 0.224, 0.4955, 0.6805], ["O", 0.4877, 0.6881, 0.0636], ["O", 0.5145, 0.0007, 0.8876], ["Zr", 0.7363, 0.7927, 0.2975], ["O", 0.7655, 0.9567, 0.3825], ["O", 0.4227, 0.0187, 0.1527], ["Zr", 0.0152, 0.6769, 0.7921], ["O", 0.1003, 0.9881, 0.2132]]}, "structure_after_r2scan": {"lattice_angstrom": [[11.113, 0.063, 0.085], [0.063, 10.964, -0.005], [0.085, -0.005, 10.755]], "sites_fractional": [["Er", 0.0745, 0.2376, 0.4256], ["O", 0.2387, 0.3759, 0.3372], ["O", 0.8048, 0.7112, 0.4373], ["O", 0.7405, 0.5346, 0.6828], ["Zr", 0.9119, 0.0352, 0.2689], ["Zr", 0.4609, 0.8425, 0.1642], ["Zr", 0.3653, 0.3626, 0.1787], ["Zr", 0.5811, 0.1088, 0.2356], ["O", 0.4666, 0.4544, 0.0554], ["O", 0.6043, 0.3471, 0.8215], ["O", 0.5835, 0.693, 0.7683], ["Zr", 0.8717, 0.2061, 0.7298], ["O", 0.669, 0.3875, 0.1959], ["O", 0.5676, 0.6007, 0.521], ["O", 0.7238, 0.1435, 0.6394], ["Zr", 0.6752, 0.3266, 0.9915], ["Zr", 0.9267, 0.6958, 0.0938], ["O", 0.7407, 0.1586, 0.8871], ["Er", 0.3417, 0.5949, 0.9717], ["O", 0.7717, 0.4337, 0.417], ["O", 0.7605, 0.1149, 0.1754], ["O", 0.9941, 0.506, 0.1301], ["O", 0.0106, 0.4356, 0.38], ["O", 0.011, 0.0953, 0.7299], ["Zr", 0.59, 0.5652, 0.1559], ["Er", 0.5639, 0.1627, 0.7657], ["O", 0.6521, 0.8746, 0.6103], ["O", 0.4565, 0.2614, 0.315], ["Zr", 0.1308, 0.5312, 0.2711], ["Er", 0.9018, 0.4647, 0.5653], ["Er", 0.5384, 0.4876, 0.6944], ["O", 0.7683, 0.6369, 0.1853], ["O", 0.1802, 0.8963, 0.4469], ["O", 0.935, 0.2761, 0.5635], ["Er", 0.4784, 0.8599, 0.7386], ["Er", 0.8679, 0.3865, 0.2343], ["O", 0.2431, 0.4982, 0.1231], ["Zr", 0.3464, 0.3138, 0.4747], ["O", 0.4783, 0.4981, 0.3059], ["O", 0.9036, 0.5894, 0.9222], ["Zr", 0.732, 0.6532, 0.8694], ["O", 0.2185, 0.042, 0.9471], ["O", 0.6658, 0.1931, 0.3874], ["O", 0.3681, 0.511, 0.7935], ["O", 0.2659, 0.1521, 0.4547], ["Zr", 0.7086, 0.7012, 0.5904], ["Zr", 0.1951, 0.8599, 0.9212], ["O", 0.0591, 0.7534, 0.9747], ["O", 0.987, 0.0602, 0.4363], ["O", 0.875, 0.8635, 0.1864], ["O", 0.3318, 0.7727, 0.8516], ["O", 0.9526, 0.0508, 0.0355], ["Zr", 0.6493, 0.0356, 0.5109], ["O", 0.7862, 0.7935, 0.9706], ["Zr", 0.3948, 0.1132, 0.9929], ["Zr", 0.4147, 0.6646, 0.4291], ["O", 0.2101, 0.3217, 0.6282], ["O", 0.1342, 0.535, 0.8589], ["O", 0.3385, 0.5149, 0.5396], ["O", 0.0613, 0.5777, 0.6316], ["O", 0.6771, 0.52, 0.9826], ["O", 0.9183, 0.3775, 0.7801], ["O", 0.5128, 0.0092, 0.3846], ["O", 0.8535, 0.3396, 0.0328], ["O", 0.0993, 0.8302, 0.7545], ["Zr", 0.0969, 0.138, 0.0805], ["O", 0.2426, 0.01, 0.6576], ["Er", 0.1988, 0.1696, 0.7695], ["Er", 0.7699, 0.9934, 0.0112], ["O", 0.2762, 0.8091, 0.0958], ["Zr", 0.3479, 0.9756, 0.4895], ["O", 0.3997, 0.8008, 0.5609], ["Zr", 0.9966, 0.418, 0.9437], ["O", 0.0505, 0.7056, 0.2385], ["O", 0.9969, 0.2169, 0.2357], ["O", 0.2455, 0.6482, 0.3495], ["Zr", 0.1827, 0.8293, 0.2715], ["O", 0.3644, 0.8404, 0.3254], ["O", 0.5128, 0.3352, 0.557], ["Zr", 0.6116, 0.3713, 0.3919], ["O", 0.5393, 0.2099, 0.0672], ["O", 0.2755, 0.2236, 0.1047], ["O", 0.851, 0.7326, 0.7215], ["O", 0.0952, 0.262, 0.9338], ["O", 0.6305, 0.9217, 0.1608], ["O", 0.5595, 0.7212, 0.2887], ["Er", 0.0683, 0.9517, 0.5983], ["O", 0.4848, 0.0431, 0.6192], ["O", 0.3773, 0.2071, 0.8321], ["Zr", 0.2232, 0.4958, 0.6846], ["O", 0.4972, 0.694, 0.0526], ["O", 0.5133, 0.0017, 0.8874], ["Zr", 0.7332, 0.7975, 0.2917], ["O", 0.7678, 0.96, 0.3811], ["O", 0.4199, 0.0216, 0.154], ["Zr", 0.0113, 0.6779, 0.7876], ["O", 0.1022, 0.9882, 0.2102]]}, "run_times": ["r²SCAN and HSE06 on the channel's crystal in our DFT code (8 atoms): 8 s on 16 vCPUs (Intel Xeon).", "melt, quench and vibrations of the glass with PET-MAD, 6 runs (97 atoms): 1,962 to 2,021 s each on 4 vCPUs (AMD EPYC).", "r²SCAN relaxation of the glass in our DFT code, 6 runs (97 atoms): 93 to 653 s each on 16 vCPUs (AMD EPYC, Intel Xeon).", "levels of the glass in our DFT code, once with HSE06 and twice with dielectric-dependent PBE0, 6 runs (97 atoms): 244 to 417 s each on 16 vCPUs (AMD EPYC, Intel Xeon).", "melt and quench of the insulator on the channel with PET-MAD, 10 runs (274 atoms): 633 to 9,001 s each on 16 vCPUs (AMD EPYC, Intel Xeon).", "r²SCAN relaxation of the stack in our DFT code, 10 runs (370 atoms): 206 to 594 s each on 16 vCPUs (AMD EPYC, Intel Xeon)."]}